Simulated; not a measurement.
{"formula": "CrPd14Ge", "space_group": "P4/mmm", "property": "magnetocrystalline anisotropy and orbital moments", "method": {"name": "r²SCAN with spin–orbit coupling, in the projected form, by second variation, summed by tetrahedra", "program": "dft", "known_error": "On 20 ferromagnetic metals in our tests, given their measured structures and orders, it had the measured easy direction for 16 and the anisotropy constant within a factor of two for 10, but another order can reverse its sign. r²SCAN has no unique form for spins that can tilt. On 60 random magnets with small cells, in the DFT code but with smearing, older PAW data and coarser k-meshes, the spin–orbit part in its multicollinear form, which we trust less, differed from the projected form's by a median of 21%, and had the other sign for 6. In the projected form, second variation came within 10% of self-consistent runs for 56 of the 58 of those that had both."}, "notes": ["The anisotropy is for 0 K, and includes the dipolar energy. We haven't tested the orbital moments against measurements.", "An element's sites are numbered as they come in the structure.", "The remaining notes are on the crystal's structure and ground state.", "r²SCAN puts the magnetic metals Cr, Fe and Co too low in energy beside many of their compounds, so one that has been made can seem unstable, most of all where that element is among its competing phases.", "r²SCAN can give a metal moments that are too large, or that the real one lacks, and can choose the wrong order."], "caution": "Some of these results are doubtful; see the notes after them.", "values": {"anisotropy_constant_MJ_per_m3": -0.0032, "anisotropy_energy_meV_per_magnetic_atom": -0.0047, "easy_plane_at_right_angles_to": "c", "direction_is_clear_of_the_k_point_error": false, "spin_magnetisation_T": 0.16, "orbital_moments_μB": {"spins along c": {"Cr": 0.028, "Pd1": 0.022, "Pd2": 0.012, "Pd3": 0.011, "Pd5": 0.011}, "spins along a": {"Cr": 0.033, "Pd1": 0.016, "Pd2": 0.015, "Pd3": 0.008, "Pd5": 0.01}}}, "structure": {"cell": {"a": 5.545, "c": 7.709}, "sites": [["Cr", "1a", 0, 0, 0], ["Pd", "1b", 0, 0, 0.5], ["Pd", "1d", 0.5, 0.5, 0.5], ["Pd", "2e", 0, 0.5, 0.5], ["Pd", "2f", 0, 0.5, 0], ["Pd", "8r", 0.2507, 0.2507, 0.2435], ["Ge", "1c", 0.5, 0.5, 0]], "relaxed_in": "r²SCAN", "starting_structure": "a calculated one from the Alexandria database"}, "ground_state": {"method": "r²SCAN", "program": "dft", "energy_above_hull_meV_per_atom": 34, "magnetic_order": "ferromagnetic"}, "notes_on_the_results": {"notes": ["Spin–orbit coupling is added to the collinear state by second variation. In r²SCAN the spin moments within atomic spheres are Cr 3.29, Pd1 0.12, Pd2 −0.16, Pd3 −0.05 μB.", "The spins come out lying in the plane at right angles to c. Along c they cost 0.005 meV per magnetic atom more, so K = −0.0032 MJ/m³, to within about 0.0364 from the k-points and how they are summed. K is too near its error, so which direction is easier isn't settled.", "In meV per magnetic atom, the energy along a less that along c is made of +0.030 from spin–orbit coupling in second variation with smearing, −0.025 from removing the smearing and −0.010 from the dipolar fields between the atoms (without a sample's shape). Half the change in each element's spin–orbit energy is Cr +0.036, Pd −0.022, Ge +0.010. That splits what two elements cause together equally between them, and would add up to the first part if second order were exact. The shares leave out what removing the smearing adds, so they are at best a rough guide to which element causes the anisotropy.", "Orbital moments are means over a site's atoms, projected on orthogonalised (Löwdin) atomic orbitals, in second variation, and positive where parallel to the atom's spin.", "The anisotropy field 2|K|/M would be 0.049 T, but no field, magnetic hardness or energy product is given as a value, since K's sign isn't settled.", "The dipolar part is summed over the spin density of the run without spin–orbit coupling. It leaves out each atom's field on itself, taking an atom to be all the points that lie nearest to it. With touching spheres as the atoms, it would be −0.011 meV per magnetic atom, in place of −0.010.", "In its projected form, r²SCAN sees the spin density only along the direction that is being tested, so a tilt of the spins away from that direction has no exchange field.", "The finest k-mesh has 1,960 points. The directions' energies are summed on it by tetrahedra, which have no smearing but converge more slowly with the k-mesh. The density, the spin and orbital moments and the elements' shares have a Gaussian smearing of 0.1 eV. The PAW data and the cutoff, of 528 eV, are the defaults of the DFT code."]}, "run_times": {"this_property": ["r²SCAN single point (16 atoms, 245 k-points, spin-polarised): 44 s on 8 vCPUs (Intel Xeon).", "NumPy and SciPy, dipolar sum over the spin density: 11 s on 8 vCPUs (Intel Xeon).", "r²SCAN single point with force-theorem magnetic anisotropy, continued from the converged state (16 atoms, 245 k-points, 1,960-point k-mesh for the non-self-consistent bands, spin-polarised): 10 min on 8 vCPUs (Intel Xeon).", "Together these used 90 vCPU-minutes."]}}